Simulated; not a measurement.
{"formula": "RbOsH2Br8", "space_group": "P-1", "property": "relaxed structure and formation energy", "method": {"name": "r²SCAN+rVV10", "program": "dft"}, "notes": ["The values with spin–orbit coupling rest on a further run, with no atom moved and the spins started along c. All the others leave it out.", "The hull is built from a list of measured and predicted phases of these elements, in the same method. Most of those were relaxed by a learned potential and then loosely by DFT, which in a few left the potential's cell as it was.", "In our tests the cohesive energies of 22 transition metals missed by 0.4 eV per atom on average, and a compound carries its elements' errors in proportion.", "A label such as Br1 counts that element's sites, in the structure's order.", "The formation energy is relative to bcc Rb, hcp Os, H₂ molecules and solid Br₂.", "Our list of phases has no other structure of this formula, so none was compared.", "Its gap is called direct or indirect in the zone of the magnetic cell, which is twice as large as the crystal's primitive cell and folds its bands.", "Without a U, the gap in r²SCAN+rVV10 of a compound with moments on an open d shell can be several times too narrow.", "With spin–orbit coupling a gap in r²SCAN+rVV10 is usually too narrow, so it needn't be nearer the real one than the gap without.", "The magnetic orders were compared without spin–orbit coupling, which is strong on Os, and can change which is lowest.", "r²SCAN+rVV10 can choose the wrong magnetic order, or give one to a crystal that really has none."], "caution": "Some of these results are doubtful; see the notes after them.", "values": {"formation_energy_eV_per_atom": -0.541, "energy_above_hull_meV_per_atom": 8, "cohesive_energy_eV_per_atom": 2.7, "band_gap_eV": 0.87, "gap_is_direct": true, "least_direct_gap_eV": 0.87, "density_g_per_cm3": 4.67, "volume_Å3_per_atom": 27.16, "magnetic_order": "antiferromagnetic", "kind_of_order_is_decided_in_this_method": true, "net_moment_μB_per_formula_unit": 0.0, "formation_energy_with_spin_orbit_eV_per_atom": -0.541, "band_gap_with_spin_orbit_eV": 0.7, "dimensions_of_bonding": 3, "is_polar": false, "nearest_neighbours_Å": {"H–Br": 1.48, "Os–Br": 2.44, "Rb–Br": 3.66}, "neighbours": {"Rb": "12 Br at 3.66 to 3.83 Å [RbBr₁₂ cuboctahedron]", "Os": "6 Br (2 at 2.44, 2 at 2.47 and 2 at 2.50 Å) [OsBr₆ octahedron]", "H": "1 Br at 1.48 Å, facing 1 Br at 2.16 Å (Br–H···Br 169°)", "Br1 and Br2": "1 Os at 2.44 to 2.47 Å and 1 Rb at 3.66 to 3.83 Å", "Br3": "1 H at 2.16 Å (bonded to another atom), 1 Os at 2.50 Å and 1 Rb at 3.70 Å", "Br4": "1 H at 1.48 Å and 3 Rb (1 at 3.72, 1 at 3.74 and 1 at 3.81 Å)"}, "lowest_mixture_of_other_formulas": [{"formula": "Rb2OsBr6", "space_group": "Fm-3m", "share_of_atoms": 0.375, "formation_energy_eV_per_atom": -1.087, "structure_is_by_analogy": true}, {"formula": "HBr", "space_group": "Cmc2_1", "share_of_atoms": 0.333, "formation_energy_eV_per_atom": -0.264, "structure_is_from": "the Materials Project"}, {"formula": "OsBr5", "space_group": "P-1", "share_of_atoms": 0.25, "formation_energy_eV_per_atom": -0.213, "structure_is_from": "OQMD"}, {"formula": "Br2", "share_of_atoms": 0.042}], "energy_above_that_mixture_meV_per_atom": 8}, "structure": {"cell": {"a": 6.485, "b": 6.483, "c": 9.122, "alpha": 76.9, "beta": 83.64, "gamma": 60.75}, "sites": [["Rb", "1a", 0, 0, 0], ["Os", "1g", 0, 0.5, 0.5], ["H", "2i", 0.3324, 0.3918, 0.1483], ["Br", "2i", 0.0013, 0.7673, 0.6498], ["Br", "2i", 0.3054, 0.1475, 0.6646], ["Br", "2i", 0.3155, 0.5482, 0.3373], ["Br", "2i", 0.3417, 0.3269, 0.0015]], "relaxed_in": "r²SCAN+rVV10", "before_relaxation": {"source": "a calculated one from the Alexandria database", "space_group": "P-1", "cell": {"a": 6.739, "b": 7.166, "c": 9.462, "alpha": 70.57, "beta": 82.02, "gamma": 69.26}, "sites": [["Rb", "1a", 0, 0, 0], ["Os", "1g", 0, 0.5, 0.5], ["H", "2i", 0.3143, 0.3643, 0.1558], ["Br", "2i", 0.0953, 0.7094, 0.6212], ["Br", "2i", 0.2667, 0.1774, 0.6504], ["Br", "2i", 0.2825, 0.5543, 0.301], ["Br", "2i", 0.357, 0.268, 0.0324]]}}, "notes_on_the_results": {"notes": ["DFT reaches this structure both by itself and after a learned potential has taken the relaxation's first steps. No distortion of lower symmetry was looked for, except any that an order of spins or orbitals brings, so the crystal may be unstable against one.", "The crystal's relaxation moved far from the starting structure.", "The crystal's strongest bonds, judged by their lengths, formed layers before its relaxation, and now form a three-dimensional network. A bond that joins them, Rb–Br, has shortened from 4.86 to 3.81 Å."], "on_the_method": {"known_error": "On compounds with a large volume per atom in our tests, it missed measured formation enthalpies by 0.06 eV per atom and volumes by 1.7% on average. Its competing phases and elements may have used any of our builds. Put on one zero, their energies agreed within 0.13 meV per atom in nine of ten, but about one magnetic run in fifty ended in another state."}}, "run_times": {"relaxation_and_ground_state": ["The learned potential PET-MAD, first guess at the structure, which DFT may not use (12 atoms): 15 s on 4 vCPUs (Intel Xeon).", "r²SCAN+rVV10 single point, 24 runs: from 6 s (12 atoms, 75 k-points, light settings) to 49 s (24 atoms, 40 k-points, spin-polarised, light settings) on 16 vCPUs, summing to 6.0 min.", "r²SCAN+rVV10 relaxation, 3 runs (12 atoms, spin-polarised): from 9 s (32 k-points, 2 steps) to 27 s (75 k-points, 7 steps) on 16 vCPUs (Intel Xeon), summing to 47 s.", "r²SCAN+rVV10 single point with band energies, 3 runs (24 atoms, spin-polarised): from 25 s (72 k-points, bands at 8 k-points) to 72 s (72 k-points, bands at 148 k-points) on 16 vCPUs (Intel Xeon), summing to 2.2 min.", "r²SCAN+rVV10+SOC single point with band energies, 2 runs (24 atoms, 24 k-points): 61 s (with a search for the band edges over many further k-points) and 93 s (bands at 13 k-points) on 16 vCPUs (Intel Xeon).", "Together these used 3.1 vCPU-hours."]}}